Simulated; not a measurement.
{"formula": "Mn3Ag0.75Cu0.25N", "space_group": "Pm-3m", "property": "random alloy", "of": {"alloy": "Mn3Ag1-xCuxN", "x": 0.25}, "method": {"name": "r²SCAN on a special quasirandom cell of 80 atoms, at 0 K and without the entropy of mixing", "program": "The DFT code, and icet 4.0 for the arrangement", "known_error": "We have no test on such alloys, and in our tests on eight alloys of two metals, the mixing energy missed the measured or fitted one by 17 meV per atom on average, and by 48 in Cu–Au."}, "notes": ["In our tests two codes' mixing energies differed by up to 1.3 meV per atom, which here would be 0.03 eV in the interaction parameter.", "In our tests on metals, r²SCAN made strong magnets' moments 14% too large on average, and gave moments to many that have no magnetic order, which can also shift a mixing energy.", "Without a U, r²SCAN's gap in a compound with moments on an open d shell can be several times too narrow, or missing.", "The cell holds only 4 Cu atoms, so it is a rough stand-in for a random alloy.", "The distances are means over each shared site's 12 nearest atoms."], "structure": {"cell": {"a": 4.004}, "sites": [["Mn", "3c", 0, 0.5, 0.5], [{"Ag": 0.75, "Cu": 0.25}, "1a", 0, 0, 0], ["N", "1b", 0.5, 0.5, 0.5]], "relaxed_in": "r²SCAN", "starting_structure": "one between the relaxed Mn3AgN and Mn3CuN, both begun in the structure of Mn3AgN, which is a measured one from the Crystallography Open Database"}, "values": {"mixing_energy_meV_per_atom": 1.7, "interaction_parameter_eV_per_shared_site": 0.045, "formation_energy_eV_per_atom": -0.317, "net_spin_moment_μB_per_atom": 2.18, "mean_sizes_of_spin_moments_in_atomic_spheres_μB": {"Mn": 3.27, "N": 0.07}, "density_g_per_cm3": 7.13, "volume_Å3_per_atom": 12.84, "volume_above_vegards_law_percent": 0.2, "mean_nearest_neighbour_distances_Å": {"Mn–Ag": 2.84, "Mn–Cu": 2.8}}, "ground_state": {"method": "r²SCAN", "program": "dft", "energy_above_hull_meV_per_atom": 10}, "notes_on_the_results": {"notes": ["Among measured and predicted phases the hull is of Mn3AgN (Pm-3m), Mn3N2 (I4/mmm), Mn2Cu (I4/mmm) and Ag, and lies 8 meV per atom below the end members in this structure, from which the mixing energy is taken.", "The mixing energy takes the end members on the cell's own k-points, and would be 1.9 meV per atom with them on their usual meshes. In our tests on small cells of metals, the k-points left errors of up to 4 meV per atom in the mixing energy.", "The cell's spins were started in the ferromagnetic order that was found for Mn3AgN, but any on Cu as they lie in Mn3CuN. No other start was tried, so a lower state may exist, and a real alloy's spins may be disordered. The mixing energy is taken from each end member's own lowest state, which for Mn3CuN is ferromagnetic.", "The structure is the supercell's average, in Mn3AgN's symmetry, and the atoms lie up to 0.05 Å from its sites. A learned potential took the relaxation's first steps, and DFT finished it.", "The formation energy is relative to antiferromagnetic δ-Mn (lower in r²SCAN than its usual form), fcc Ag, fcc Cu and N₂ molecules."]}, "run_times": {"this_property": ["r²SCAN single point, 10 runs (spin-polarised): from 6 s (5 atoms, 128 k-points) to 25 s (10 atoms, 432 k-points, light settings) on 4 vCPUs (AMD EPYC), summing to 2.1 min.", "r²SCAN single point (10 atoms, 864 k-points, spin-polarised): 10 s on 16 vCPUs (AMD EPYC).", "r²SCAN relaxation (5 atoms, 686 k-points, spin-polarised, 5 steps): 11 s on 4 vCPUs (AMD EPYC).", "r²SCAN relaxation, 3 runs (spin-polarised): from 7 s (5 atoms, 9×9×9 k-mesh, 5 steps) to 14 s (10 atoms, 294 k-points, 7 steps) on 16 vCPUs (AMD EPYC), summing to 29 s.", "r²SCAN single point, 13 runs (spin-polarised): from 9 s (5 atoms, 256 k-points) to 37 s (10 atoms, 432 k-points, light settings) on 4 vCPUs (Intel Xeon), summing to 4.1 min.", "r²SCAN single point, 2 runs (spin-polarised): 14 s (10 atoms, 1,024 k-points) and 17 min (80 atoms, 108 k-points) on 16 vCPUs (Intel Xeon).", "r²SCAN relaxation, 4 runs (spin-polarised): from 18 s (10 atoms, 294 k-points, 7 steps) to 16 min (80 atoms, 60 k-points, 4 steps) on 16 vCPUs (Intel Xeon), summing to 17 min.", "r²SCAN relaxation (5 atoms, 686 k-points, spin-polarised, 6 steps): 37 s on 4 vCPUs (Intel Xeon).", "r²SCAN single point with band energies (5 atoms, 12×12×12 k-mesh, bands at 140 k-points, spin-polarised): 17 s on 4 vCPUs (AMD EPYC).", "The learned potential PET-OMat, first guess at the structure, which DFT may not use (5 atoms): 8 s on 4 vCPUs (Intel Xeon).", "r²SCAN single point with band energies (5 atoms, 2,048 k-points, bands at 140 k-points, spin-polarised): 25 s on 4 vCPUs (Intel Xeon).", "The learned potential PET-OMat, relaxations of the shaken end members, with the choice of their supercell (80 atoms): 17 s on 4 vCPUs (Intel Xeon).", "icet and the learned potential PET-OMat, search for a special quasirandom structure, and its relaxation to start DFT from (80 atoms): 17 s on 4 vCPUs (Intel Xeon).", "Together these used 10 vCPU-hours.", "Its runs, timed or not, include those on its pure end members."]}}